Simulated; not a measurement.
{"formula": "RbGd2AgS4", "space_group": "Cmcm", "property": "effective masses", "method": {"name": "r²SCAN+rVV10 without spin–orbit coupling or phonons, as the bare bands' conductivity masses, averaged over each edge's carriers at 300 K", "program": "The DFT code and BoltzTraP2 26.3.1", "known_error": "We have no test on magnets, whose masses depend strongly on the functional."}, "notes": ["A carrier's mass is the harmonic mean over directions.", "The distance to the next band is the least at one k-point, among the states within 0.1 eV of the edge.", "Spin–orbit coupling on its heavy atoms can change the masses markedly.", "The moments are held in their order, which a real crystal may have lost at 300 K. Another order, even of nearly the same energy, can halve or double a heavy mass.", "Coordinates of k are in the reciprocal axes of the conventional cell.", "The remaining notes are on the crystal's structure and ground state.", "The gap in r²SCAN+rVV10 is typically 20 to 30% too narrow, by our tests.", "r²SCAN+rVV10 can choose the wrong magnetic order, or give one to a crystal that really has none."], "structure": {"cell": {"a": 4.083, "b": 13.677, "c": 14.185}, "sites": [["Rb", "4c", 0, 0.1149, 0.25], ["Ag", "4c", 0, 0.8352, 0.25], ["Gd", "8f", 0, 0.368, 0.0642], ["S", "4a", 0, 0, 0], ["S", "4c", 0, 0.4387, 0.25], ["S", "8f", 0, 0.2627, 0.6018]], "relaxed_in": "r²SCAN+rVV10", "starting_structure": "a calculated one, made by putting other elements into a structure from the Materials Project or the Crystallography Open Database and relaxing it with the learned potential PET-OMat"}, "values": {"electron_mass_mₑ": 0.98, "electron_masses_by_direction_mₑ": {"along a": 0.45, "along b": 1.4, "along c": 11}, "electron_density_of_states_mass_mₑ": 1.8, "effective_density_of_conduction_states_at_300_K_per_cm3": 5.9e+19, "conduction_bottom_at": "zone-boundary point k = (0, 1, 0)", "distance_to_the_next_conduction_band_of_its_spin_eV": 0.0, "hole_mass_mₑ": 0.93, "hole_masses_by_direction_mₑ": {"along a": 0.42, "along c": 1.5, "along b": 6.2}, "hole_density_of_states_mass_mₑ": 1.3, "effective_density_of_valence_states_at_300_K_per_cm3": 3.7e+19, "valence_top_at": "Γ", "distance_to_the_next_valence_band_of_its_spin_eV": 0.08}, "ground_state": {"method": "r²SCAN+rVV10", "program": "dft", "energy_above_hull_meV_per_atom": 13, "magnetic_order": "antiferromagnetic"}, "run_times": {"this_property": ["r²SCAN+rVV10 single point with band energies, 6 runs (16 atoms, 96 k-points, spin-polarised): from 70 s (bands at 96 k-points) to 3.1 min (bands at 320 k-points) on 16 vCPUs (Intel Xeon), summing to 12 min.", "BoltzTraP2, band interpolation and Boltzmann transport (16 atoms, 12 bands, 509 irreducible k-points): 26 s on 4 vCPUs (AMD EPYC).", "Together these used 3.3 vCPU-hours."]}}